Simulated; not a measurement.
{"formula": "Eu3As2S8", "space_group": "R-3c", "property": "orbital make-up of the electronic states", "method": {"name": "r²SCAN+rVV10, with Löwdin's projections of the states", "program": "our DFT code", "known_error": "In our tests on 61 crystals, our DFT code and VASP agreed within 0.05 eV on a centre and 1 point on a share nine times in ten, but another choice of orbitals often changes a share by 10 to 60% of itself, and typically moves a centre by 0.1 eV, or by 0.3 for an early metal's d and 0.7 for a metal's p."}, "notes": ["Our DFT code projects the states on free atoms' orbitals, made orthogonal by Löwdin's method, and our own script averages over energy, so counts and shares are approximate.", "A shell's centre is the mean energy of the middle 80% of its filled states, over all its element's atoms, and its marks are the means around their 10% and 90% points. Its count includes its share of the bonds, so a formally empty shell has one too.", "Energies are from the valence-band top, and states are counted down to −12 eV, or −17 for Eu 5d, As 4s, As 4p and S 3p. A shell may have gaps between its marks, so its centre is a mean and needn't be a level. Weight in a distant band can pull a mark far out, and the centre too.", "The shares of the highest filled and the lowest empty state are means over any states that are degenerate with them. Those within 0.3 eV can differ, since a flatter band nearby can outweigh that state.", "The rest of the states lies in shells that aren't named, such as most elements' outer s, or in no orbital, as between the atoms. Most metals' empty p shells aren't projected on, so their neighbours' counts and shares take in part of that weight.", "The d shell of Eu is wide enough to take in part of the neighbours' states, so its weight in the filled states can be too high.", "These states are calculated without spin–orbit coupling, which would split Eu 4f.", "The remaining notes are on the crystal's structure and ground state.", "r²SCAN can make the volume of a compound of divalent Eu 5% too small.", "r²SCAN puts europium's filled 4f states too high, so the real gap may be much wider than r²SCAN's.", "r²SCAN+rVV10 can choose the wrong magnetic order, or give one to a crystal that really has none."], "caution": "The crystal's structure or ground state is in some doubt; see the notes after the results.", "values": {"filled_shells": {"Eu 5d": {"electrons_per_atom": 1.3, "centre_eV": null, "lower_mark_eV": null, "upper_mark_eV": -2.3}, "Eu 4f": {"electrons_per_atom": 6.9, "centre_eV": -0.07, "lower_mark_eV": -0.2, "upper_mark_eV": 0.0}, "As 4s": {"electrons_per_atom": 1.3, "centre_eV": -13.7, "lower_mark_eV": -16.9, "upper_mark_eV": -7.8}, "As 4p": {"electrons_per_atom": 2.7, "centre_eV": null, "lower_mark_eV": null, "upper_mark_eV": -5.7}, "S 3p": {"electrons_per_atom": 4.5, "centre_eV": -3.85, "lower_mark_eV": -6.7, "upper_mark_eV": -2.4}}, "shares_within_0.3_eV_of_the_valence_band_top_percent": {"Eu 4f": 97, "S 3p": 2, "Eu 5d": 1, "As 4s": 1}, "shares_within_0.3_eV_of_the_conduction_band_bottom_percent": {"S 3p": 44, "As 4s": 21, "Eu 4f": 14, "Eu 5d": 14, "As 4p": 1, "the rest": 6}, "shares_of_the_highest_filled_state_percent": {"Eu 4f": 96, "S 3p": 2, "Eu 5d": 1}, "shares_of_the_lowest_empty_state_percent": {"S 3p": 37, "Eu 4f": 24, "As 4s": 18, "Eu 5d": 14, "As 4p": 1, "the rest": 5}}, "structure": {"cell": {"a": 9.078, "c": 27.301}, "sites": [["Eu", "18e", 0.3216, 0, 0.25], ["As", "12c", 0, 0, 0.1599], ["S", "12c", 0, 0, 0.0788], ["S", "36f", 0.0369, 0.2435, 0.6858]], "relaxed_in": "r²SCAN+rVV10", "starting_structure": "a measured one from the Crystallography Open Database"}, "ground_state": {"method": "r²SCAN+rVV10", "program": "our DFT code", "energy_above_hull_meV_per_atom": 39, "magnetic_order": "antiferromagnetic", "kind_of_order_is_decided_in_this_method": false}, "notes_on_the_results": {"notes": ["Part of Eu 5d lies far down, among the s bands, which pull its lower mark down to −14.5 eV, and can pull its centre too, which comes out at −5.79 eV, so neither is given as a value.", "Part of As 4p lies far down, among the s bands, which pull its lower mark down to −14.2 eV, and can pull its centre too, which comes out at −8.32 eV, so neither is given as a value.", "The remaining notes are on the crystal's structure and ground state.", "Its volume ends 5% smaller than in the measured structure from which it began, which is beyond the usual error.", "The magnetic order is undecided, since the lowest states are too close to rank with confidence.", "The gap depends on the order: in r²SCAN+rVV10 and on the same k-points, another state, with a net moment of 7.0 μB per formula unit, has a gap that is 0.07 eV narrower."]}, "run_times": {"this_property": ["Our DFT code, r²SCAN+rVV10 single point with density of states (26 atoms, 4×4×4 k-mesh, 8×8×8 k-mesh for the density of states, spin-polarised): 5.5 min on 16 vCPUs (AMD EPYC)."]}}